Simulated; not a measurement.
{"formula": "Pb4GeS5", "space_group": "I4", "property": "effective masses", "method": {"name": "r²SCAN+rVV10 without spin–orbit coupling or phonons, as the bare bands' conductivity masses, averaged over each edge's carriers at 300 K", "program": "The DFT code and BoltzTraP2 26.3.1"}, "notes": ["A carrier's mass is the harmonic mean over directions.", "The distance to the next band is the least at one k-point, among the states within 0.1 eV of the edge.", "Spin–orbit coupling on its heavy atoms can change the masses markedly.", "Coordinates of k are in the reciprocal axes of the conventional cell.", "The remaining notes are on the crystal's structure and ground state.", "The ground state's two gaps alone don't show whether spin–orbit coupling has inverted the bands.", "Without spin–orbit coupling, the gap in r²SCAN+rVV10 of a compound of Pb, Bi or Po can be far wider than the real one, as it is in PbTe and Bi₂Te₃.", "With spin–orbit coupling a gap in r²SCAN+rVV10 is usually too narrow, unless the bands are inverted, so it needn't be nearer the real one than the gap without."], "caution": "Some of these results are doubtful; see the notes after them.", "values": {"electron_mass_mₑ": 0.27, "electron_masses_by_direction_mₑ": {"in the ab plane": 0.26, "along c": 0.3}, "electron_density_of_states_mass_mₑ": 0.67, "effective_density_of_conduction_states_at_300_K_per_cm3": 1.4e+19, "conduction_bottom_at": "zone-boundary point k = (0.5, 0, 0.5)", "distance_to_the_next_conduction_band_eV": 0.71, "hole_mass_mₑ": 0.25, "hole_masses_by_direction_mₑ": {"in the ab plane": 0.22, "along c": 0.32}, "hole_density_of_states_mass_mₑ": 0.62, "effective_density_of_valence_states_at_300_K_per_cm3": 1.2e+19, "valence_top_at": "zone-boundary point k = (0.5, 0, 0.5)", "distance_to_the_next_valence_band_eV": 0.58}, "structure": {"cell": {"a": 9.239, "c": 5.916}, "sites": [["Pb", "8c", 0.1005, 0.3011, 0], ["Ge", "2a", 0, 0, 0.4778], ["S", "2a", 0, 0, 0.0756], ["S", "8c", 0.0968, 0.2881, 0.5088]], "relaxed_in": "r²SCAN+rVV10", "starting_structure": "a calculated one from the Alexandria database"}, "ground_state": {"method": "r²SCAN+rVV10", "program": "dft", "energy_above_hull_meV_per_atom": 48, "magnetic_order": "none"}, "notes_on_the_results": {"on_the_method": {"known_error": "Spin–orbit coupling takes much of this crystal's gap, so these masses can be far off, which our tests don't cover."}}, "run_times": {"this_property": ["r²SCAN+rVV10 single point with band energies, 6 runs (10 atoms, 96 k-points): from 5 s (bands at 42 k-points) to 26 s (bands at 320 k-points) on 16 vCPUs, summing to 98 s.", "BoltzTraP2, band interpolation and Boltzmann transport (10 atoms, 2 bands, 717 irreducible k-points): 19 s on 4 vCPUs (Intel Xeon).", "Together these used 27 vCPU-minutes."]}}